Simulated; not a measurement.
{"formula": "AgGaP2Se6", "space_group": "P-31c", "property": "point defect", "of": {"defect": "Cl on Se's site"}, "method": {"name": "r²SCAN+rVV10 supercell at one k-point, searched from several starting structures in PBEsol, corrected for its size, and set against HSE06's band edges", "program": "VASP 6.6.1, with our DFT code for the band edges and the permittivity, and pydefect 0.10.1 for the correction"}, "notes": ["Charges from +1 to −1 were calculated, in a supercell of 60 atoms whose images lie 11.0 Å apart. There, at one mean-value k-point, away from Γ, VASP relaxed eleven defect structures with PBEsol, and then, with r²SCAN+rVV10, the best at each charge that the defect held. A relaxation stops, often at its first step in the second functional, once it is predicted to gain under 4 meV more in the first or 8 meV in the second, and that gain is counted. One that runs out of steps may have up to 50 meV left. The size correction (after Kumagai and Oba) uses a static permittivity of 6.4 to 18.6 by axis.", "Cl₂ is taken as no richer than at 1000 K and 1 bar, and all else is at 0 K.", "Only the nearest neighbours are listed, so longer bonds may be left out.", "The remaining notes are on the crystal's structure and ground state.", "A real form can lie above another if it is made at high pressure or temperature. DFT can also misrank two forms, as r²SCAN puts rutile above anatase, and hcp Co above bcc.", "r²SCAN+rVV10 puts Cu's and Ag's filled d levels too high, so such a compound's gap is typically 0.6 to 1.1 eV too narrow, and can close."], "caution": "Some of these results are doubtful; see the notes after them.", "values": {"host_band_gap_eV": 1.36, "stable_charges": [1, -1], "further_charges_may_be_stable": true, "transition_levels": [{"charges": "+1/-1", "above_valence_band_eV": 0.89, "below_conduction_band_eV": 0.47}], "formation_energy_with_fermi_level_at_valence_band_top_eV": {"+1": 0.17, "-1": 1.94}, "formation_energy_with_fermi_level_in_mid_gap_eV": 0.84, "growth_for_these_energies": {"favours_the_defect": "most", "chemical_potentials_from_elements_at_0_K_eV": {"Cl": -1.2, "Se": -0.04}, "in_equilibrium_with": ["solid PSe from the Materials Project", "solid AgGaCl₄ (structure by analogy)"]}}, "structure": {"cell": {"a": 6.372, "c": 13.404}, "sites": [["Ag", "2c", "1/3", "2/3", 0.25], ["Ga", "2a", 0, 0, 0.25], ["P", "4f", "1/3", "2/3", 0.6665], ["Se", "12i", 0.0171, 0.32, 0.6222]], "relaxed_in": "r²SCAN+rVV10", "starting_structure": "a measured one from the Crystallography Open Database"}, "ground_state": {"method": "r²SCAN+rVV10", "program": "our DFT code", "energy_above_hull_meV_per_atom": 6, "magnetic_order": "none"}, "notes_on_the_results": {"notes": ["Aligned by the mean electrostatic potential, HSE06's valence-band top lies 0.36 eV below r²SCAN+rVV10's, and its conduction-band bottom 0.22 eV above r²SCAN+rVV10's, whose gap is 0.78 eV with the supercell's settings. Unless it is said below, a deep level stays put while those edges move, so its depth changes by that edge's shift.", "The level (+1/−1) takes more than one electron at once, but there the charge 0 lies 0.02 eV higher, so near that a negative U isn't shown.", "At a charge of +1, it has 1 P at 2.04 Å, where Se had 1 P at 2.20 Å and 1 Ga at 2.62 Å (of which 1 Ga is now 3.38 Å away), and lies 0.4 Å off the site. At a charge of −1, it has 1 Ga at 2.31 Å, where Se had 1 P at 2.20 Å and 1 Ga at 2.62 Å (of which 1 P is now 2.88 Å away), and lies 0.7 Å off the site.", "At a charge of −1 the defect can capture a hole from the valence-band top, which frees 0.87 eV. Its luminescence isn't settled, since its level (0/−1) turns on whether one of its orbitals moves with a band edge, which is in doubt, so these numbers are only for information. The atoms then move, by 4.1 amu^½ Å in mass-weighted distance, and give 0.27 eV to phonons, so the emission peaks at 0.60 eV. Of that relaxation, 0.09 eV is the correction for the cell's size, mostly for the ions' polarisation beyond it. The motion and its forces are only those within the cell. By the forces that set off that motion, the phonons' mean energy is 16 meV, and so the Huang–Rhys factor is 16. That makes the band 0.16 eV wide at half its height in the cold, and 0.28 eV at 300 K. The two states' parabolas cross 0.33 eV up, which is the classical barrier to capture without light. Any error in HSE06's gap passes into these energies. This capture is at the level (0/−1), 0.87 eV above the valence-band top and 0.49 eV below the conduction-band bottom. That isn't among the levels above, since the state at a charge of 0 misses being stable by 0.02 eV where it comes nearest. In that state, with one unpaired electron and 61% of the atoms' spin on two Se, one Ag and one P, it has 1 Ga at 2.30 Å, where Se had 1 P at 2.20 Å and 1 Ga at 2.62 Å (of which 1 P is now 2.85 Å away), and lies 0.6 Å off the site.", "These numbers aren't settled, and are only for information. With the Fermi level at the valence-band top, the formation energy came out at 1.07 eV at a charge of 0.", "The remaining notes are on the crystal's structure and ground state.", "The crystal lies 6 meV per atom above another structure of this formula, a measured one (COD 1509346) in space group Pbca."], "on_the_method": {"known_error": "Twenty donors' levels were 0.15 eV from measured ones on average, but the seven deeper than 0.1 eV were 0.4 off and the worst 1.4; formation energies were 0.5 eV off for Schottky and Frenkel pairs, nearly all in halides, and a like calculation of neutral oxygen vacancies was 0.8 eV off."}}, "run_times": {"this_property": ["Our DFT code, r²SCAN single point, 2 runs (20 atoms): 14 s (32 k-points) and 25 s (108 k-points) on 4 vCPUs (AMD EPYC).", "Our DFT code, r²SCAN single point with band energies, 3 runs (20 atoms, 75 k-points): from 13 s (bands at 33 k-points) to 18 s (bands at 54 k-points) on 16 vCPUs (AMD EPYC), summing to 44 s.", "Our DFT code, HSE06 single point with band energies (20 atoms, 48 k-points, bands at 2 k-points): 2.4 min on 32 vCPUs (AMD EPYC).", "Our DFT code, r²SCAN single point with band energies (20 atoms, 48 k-points, bands at 4 k-points): 22 s on 4 vCPUs (AMD EPYC).", "Our DFT code, r²SCAN DFPT Γ-point phonons, permittivity and Born charges with their ground state (20 atoms, 75 k-points, 147-point k-mesh for the density and further k-points of its own for the field's response): 2.8 min on 16 vCPUs (AMD EPYC).", "pydefect, finite-size charge corrections, 21 runs: 2 to 4 s each on 4 vCPUs (Intel Xeon), summing to 50 s.", "Its runs, timed or not, include those on the perfect crystal, and any on an element, but not those behind its hull of competing phases."]}}